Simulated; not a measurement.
{"formula": "Rb5NpO6", "space_group": "C2/m", "property": "refractive index and optical absorption", "method": {"name": "r²SCAN with spin–orbit coupling, by independent particles, with the shift that would give HSE06's gap without the coupling, and without excitons, local fields or phonons", "program": "dft", "known_error": "In our tests it missed 15 measured gaps of compounds of Tl, Pb or Bi by 0.4 eV on average, mostly too low, and eight refractive indices were 4% too high."}, "notes": ["Each transition is smeared by 0.1 eV, which limits how well an onset is placed.", "The remaining notes are on the crystal's structure and ground state.", "Where empty 5f levels set the gap, that in r²SCAN can be far narrower than a hybrid functional's, and we haven't tested it against measurement.", "With spin–orbit coupling a gap in r²SCAN is usually too narrow, so it needn't be nearer the real one than the gap without."], "caution": "Some of these results are doubtful; see the notes after them.", "values": {"refractive_index_at_long_wavelengths": 1.79, "electronic_permittivity": 3.2, "refractive_index_at_589_nm": 1.83, "refractive_index_at_589_nm_by_polarisation": {"at 6° from a": 1.83, "along b": 1.83, "nearly perpendicular to the ab plane": 1.84}, "birefringence_at_long_wavelengths": 0.016, "birefringence_at_589_nm": 0.018, "abbe_number": 22, "onset_of_direct_absorption_at_1_per_μm_eV": 3.41, "onset_above_band_gap_eV": 0.43, "onset_of_direct_absorption_at_10_per_μm_eV": 4.58, "direct_absorption_at_589_nm_per_μm": 0, "efficiency_of_an_ideal_solar_cell_0.5_μm_thick_by_direct_absorption_percent": 2.2}, "structure": {"cell": {"a": 6.809, "b": 11.644, "c": 6.607, "beta": 110.34}, "sites": [["Rb", "2a", 0, 0, 0], ["Rb", "4g", 0, 0.3308, 0], ["Rb", "4h", 0, 0.1658, 0.5], ["Np", "2d", 0, 0.5, 0.5], ["O", "4i", 0.3216, 0, 0.6905], ["O", "8j", 0.1862, 0.3769, 0.6924]], "relaxed_in": "r²SCAN", "starting_structure": "a calculated one from the Alexandria database"}, "ground_state": {"method": "r²SCAN", "program": "dft", "energy_above_hull_meV_per_atom": 0, "magnetic_order": "none"}, "notes_on_the_results": {"notes": ["Every transition is moved up by 1.72 eV, which without the coupling would make the least direct gap 3.30 eV, as in HSE06. The coupling narrows r²SCAN's least direct gap by 0.31 eV, to 1.27 eV, which the shift makes 2.99 eV. It narrows r²SCAN's band gap by 0.31 eV, and the same change turns the 3.29 eV in HSE06 into 2.98 eV.", "Direct absorption that is under 1 per μm, but can still matter in a thick piece, begins at the least direct gap of 2.99 eV.", "The polarisations' onsets lie close together: their spread, from where one reaches 1 per μm to where all do, is 0.03 eV.", "Up to 10 eV, the mean ε₂, smoothed by 0.1 eV, has 6 peaks, of which the lowest in energy and the most prominent are 0.54 at 3.6 eV, 4.2 at 4.8 eV, 4.5 at 7.1 eV and 4.4 at 8.6 eV.", "Sunlight (AM1.5G) offers 2.0 mA/cm² above the band gap of 2.98 eV, of which a film 500 nm thick on a mirror, with no reflection at its front, absorbs 0.9. With only the radiative loss of a perfect absorber with that gap, a film's efficiency would be 2.2%. That is as uncertain as the absorption near the edge.", "Without the coupling, by the same functional and shift, absorption would reach 1 per μm at 4.25 eV, which is 0.96 eV above its band gap of 3.29 eV; the index at 589 nm would be 1.84; the Abbe number would be 24.0; a film's efficiency would be 0.2%.", "With an empty 5f shell, the real absorption can begin far under HSE06's gap. UO₃'s begins about 1 eV under it (Wei et al., Chem. Sci. 16, 6744, 2025), and uranyl salts absorb from 2.5 eV (Skrodzki et al., Sci. Rep. 8, 11629, 2018), though our HSE06 gives UO₂F₂ a gap of 5.0 eV. The shift exceeds the unshifted direct gap with the coupling, so the strength of the absorption near the edge is uncertain. r²SCAN misplaces the f levels of Np, so the transitions from or to them are unreliable."]}, "run_times": {"this_property": ["r²SCAN single point (12 atoms, 36 k-points): 13 s on 4 vCPUs (Intel Xeon).", "HSE06 single point with band energies (12 atoms, 36 k-points, bands at 5 k-points): 2.2 min on 16 vCPUs (Intel Xeon).", "r²SCAN+SOC single point with band energies (12 atoms, 36 k-points, with a search for the band edges over many further k-points): 1.8 min on 16 vCPUs (AMD EPYC).", "r²SCAN+SOC single point with independent-particle optics (12 atoms, 4×4×4 k-mesh, 12×12×12 k-mesh for the optics, 120 empty bands): 25 min on 32 vCPUs (Intel Xeon).", "r²SCAN single point with independent-particle optics (12 atoms, 4×4×4 k-mesh, 12×12×12 k-mesh for the optics, 60 empty bands): 85 s on 16 vCPUs (AMD EPYC).", "r²SCAN single point with independent-particle optics (12 atoms, 80 k-points, 60 empty bands, k·p interpolation between the k-points): 12 min on 4 vCPUs (Intel Xeon).", "Together these used 15 vCPU-hours."]}}